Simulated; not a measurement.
{"material": "amorphous Si₈₃La₁₇ oxynitride with 66% N", "family": "silicate glasses and oxynitrides", "design": {"base": "Si", "second": "La", "second_percent": 17, "third": null, "third_percent": 0, "fourth": null, "fourth_percent": 0, "nitrogen": 66}, "nominal_atomic_percent": {"La": 6.97, "N": 38.95, "O": 20.06, "Si": 34.02}, "method": "One cell of this glass, which learned potentials quenched from the melt and DFT then relaxed. One cell's values scatter about the glass's. Springs kept the hot anions from pairing. So fast a quench leaves more disorder than a real glass has, and the composition may really crystallise or unmix. VASP then calculated the cells in r²SCAN+rVV10 at one k-point, without spin. A cell counts as relaxed if no force is over 0.15 eV/Å. A learned potential proposes how the ions follow a strain or a field, and directions in which it slides are pinned. That can leave one cell's modulus a fifth too high. The moduli are Voigt's averages, an upper bound. Neighbours are counted within 1.32 times the cation's usual distance to its three nearest anions, and their means are over the cations. The mean bond length averages each kind of bond's median. The formation energy is from the elements' crystals and molecules, whose runs had their own cutoff and k-meshes, with no correction. The electrons' responses are plain r²SCAN's. The spectrum is of independent electrons on a finer mesh, with the empty bands raised by HSE06's shift. Tauc's line is fitted where α is 30,000 to 200,000 per cm, and no gap is given where it ends well below the cells' lowest transitions. The index is at 633 nm, from ε∞ in a finite field, with that spectrum's dispersion.", "check_against_measurements": {"summary": "Against measurements on dense films and bulk glasses of oxides and oxynitrides, this method's mean error, and its root-mean-square error in a change, were: density 1% low and 5% (45 cases); Young's modulus 18% low and 21% (29 cases); index 1% high and 3% (34 cases); dielectric constant κ 3% low and 37% (76 cases); Tauc gap 13% low and 23% (31 cases, and 1 with no value). Over amorphous materials of all sorts, they were 1% high and 2% for 50 bond lengths, and 1% high and 13% for 53 coordination numbers. No formation energy or thermal conductivity was compared.", "properties": {"density": {"bar": "met", "least_change_taken_as_resolved": "12%"}, "Young's modulus": {"bar": "missed, with an error in a change of 21% (23% among films), against a bar of 11% and 64% for predicting no change", "least_change_taken_as_resolved": "26%"}, "refractive index": {"bar": "missed, with an error in a change of 4.1% among films, against a bar of 3.5% and 19% for predicting no change", "least_change_taken_as_resolved": "7%"}, "dielectric constant κ": {"bar": "missed, with an error in a change of 37% (45% among films), against a bar of 15% and 90% for predicting no change", "least_change_taken_as_resolved": "57%"}, "Tauc gap": {"bar": "missed, with an error in a change of 23%, against a bar of 9% and 39% for predicting no change", "least_change_taken_as_resolved": "26%"}, "mean bond length": {"bar": "missed, with an error in a change of 2.7% among films, against a bar of 2% and 22% for predicting no change", "least_change_taken_as_resolved": "4%"}, "mean coordination number": {"bar": "missed, with an error in a change of 13% (15% among films), against a bar of 10% and 69% for predicting no change", "least_change_taken_as_resolved": "17%"}}}, "atoms_in_the_cell": {"La": 7, "N": 39, "O": 20, "Si": 34}, "density_g_per_cm3": 3.735, "youngs_modulus_gpa": 143.413, "mean_coordination": 4.561, "mean_bond_length_angstrom": 1.959, "formation_energy_ev_per_atom": -1.823, "bulk_modulus_gpa": 95.763, "shear_modulus_gpa": 57.347, "failures": [], "structure_from_the_learned_potential": {"cubic_cell_side_angstrom": 10.775, "positions_angstrom": {"La": [[8.174, 2.272, 10.544], [4.021, 7.151, 8.873], [6.173, 0.941, 4.851], [10.66, 5.937, 0.154], [2.53, 9.056, 1.732], [4.185, 0.23, 9.266], [6.015, 6.036, 1.625]], "N": [[0.926, 4.83, 9.116], [10.611, 2.68, 0.871], [3.705, 4.108, 9.7], [3.707, 5.004, 2.948], [4.102, 10.302, 4.237], [10.404, 5.966, 6.842], [9.108, 4.107, 5.238], [4.277, 7.674, 3.185], [2.076, 4.162, 0.987], [1.414, 7.549, 8.197], [8.067, 7.421, 9.66], [9.327, 9.916, 2.007], [10.042, 6.695, 4.08], [10.46, 8.75, 6.215], [2.594, 5.283, 7.349], [8.09, 2.627, 3.445], [2.302, 1.783, 10.301], [9.012, 10.138, 9.905], [8.184, 7.279, 5.558], [0.091, 4.279, 3.11], [6.125, 7.457, 7.673], [6.506, 2.989, 8.854], [0.777, 9.935, 8.463], [1.374, 6.507, 1.986], [2.978, 8.986, 9.937], [10.567, 1.601, 3.806], [9.632, 0.555, 7.089], [5.085, 4.528, 7.431], [2.229, 2.395, 2.966], [7.004, 9.169, 0.767], [5.148, 2.587, 3.378], [7.129, 5.351, 3.723], [3.26, 3.528, 5.327], [0.287, 8.336, 0.066], [7.753, 5.198, 7.562], [10.474, 1.59, 9.154], [6.417, 9.839, 3.044], [1.068, 10.304, 3.249], [2.151, 0.987, 5.437]], "O": [[2.52, 9.231, 6.372], [6.722, 3.218, 5.815], [9.327, 3.36, 7.782], [0.504, 0.1, 0.428], [6.297, 9.916, 9.241], [6.551, 1.152, 1.262], [6.007, 5.607, 9.664], [7.771, 9.568, 6.656], [6.682, 3.73, 1.111], [2.678, 2.625, 7.785], [5.83, 8.557, 5.279], [4.422, 10.372, 1.005], [1.923, 6.326, 4.495], [4.346, 6.067, 5.394], [9.062, 10.29, 4.504], [3.788, 6.409, 0.604], [4.425, 0.331, 6.783], [0.602, 2.787, 6.48], [7.905, 7.534, 2.684], [4.467, 2.521, 0.828]], "Si": [[0.673, 1.642, 10.587], [1.047, 5.931, 7.785], [8.271, 6.559, 4.0], [7.139, 6.476, 8.615], [5.275, 4.164, 9.112], [1.116, 8.913, 7.128], [3.109, 3.063, 0.17], [3.542, 6.384, 4.024], [7.557, 3.879, 4.449], [10.125, 9.72, 0.456], [9.706, 3.09, 3.908], [3.865, 4.826, 6.311], [7.828, 9.105, 2.257], [3.333, 10.536, 5.709], [5.767, 2.569, 1.81], [10.092, 10.757, 8.684], [3.604, 3.32, 3.611], [6.661, 3.87, 7.324], [9.245, 10.005, 6.091], [10.185, 10.715, 3.329], [9.221, 4.705, 6.818], [1.47, 1.094, 3.845], [6.924, 8.141, 6.376], [0.977, 3.264, 2.017], [5.08, 8.983, 3.919], [2.767, 5.591, 1.569], [5.942, 10.363, 1.416], [9.894, 7.207, 5.728], [2.215, 2.473, 6.221], [7.537, 9.066, 9.887], [0.657, 5.923, 3.457], [2.388, 4.06, 8.592], [1.369, 8.724, 9.56], [10.307, 2.111, 7.507]]}}, "structure_relaxed_by_dft": {"cubic_cell_side_angstrom": 10.749, "positions_angstrom": {"La": [[8.236, 2.29, 10.507], [3.996, 7.089, 8.839], [6.164, 0.883, 4.906], [10.601, 5.875, 0.182], [2.516, 9.044, 1.731], [4.165, 0.215, 9.226], [5.966, 6.047, 1.632]], "N": [[0.915, 4.808, 9.105], [10.599, 2.662, 0.866], [3.696, 4.088, 9.686], [3.701, 4.992, 2.949], [4.055, 10.281, 4.183], [10.374, 5.944, 6.805], [9.049, 4.073, 5.211], [4.271, 7.646, 3.174], [2.06, 4.152, 0.989], [1.401, 7.52, 8.161], [8.062, 7.415, 9.619], [9.295, 9.878, 1.997], [9.995, 6.681, 4.064], [10.426, 8.739, 6.186], [2.573, 5.235, 7.333], [8.043, 2.608, 3.414], [2.353, 1.759, 10.334], [8.996, 10.131, 9.871], [8.139, 7.281, 5.545], [0.084, 4.272, 3.101], [6.098, 7.445, 7.661], [6.498, 2.972, 8.836], [0.792, 9.907, 8.429], [1.381, 6.509, 2.002], [2.982, 8.942, 9.901], [10.529, 1.604, 3.773], [9.623, 0.571, 7.06], [5.072, 4.514, 7.426], [2.238, 2.387, 2.975], [6.973, 9.138, 0.747], [5.199, 2.61, 3.413], [7.079, 5.333, 3.716], [3.276, 3.504, 5.322], [0.286, 8.304, 0.06], [7.732, 5.19, 7.534], [10.517, 1.597, 9.111], [6.384, 9.819, 3.022], [1.047, 10.272, 3.253], [2.118, 0.974, 5.442]], "O": [[2.516, 9.184, 6.325], [6.693, 3.169, 5.815], [9.299, 3.352, 7.759], [0.51, 0.088, 0.412], [6.278, 9.913, 9.196], [6.557, 1.161, 1.238], [6.007, 5.592, 9.66], [7.742, 9.572, 6.649], [6.758, 3.76, 1.109], [2.661, 2.572, 7.784], [5.803, 8.613, 5.278], [4.404, 10.376, 0.994], [1.909, 6.31, 4.503], [4.331, 6.062, 5.402], [9.003, 10.289, 4.487], [3.765, 6.384, 0.592], [4.417, 0.315, 6.732], [0.61, 2.826, 6.447], [7.865, 7.504, 2.673], [4.513, 2.624, 0.902]], "Si": [[0.713, 1.63, 10.563], [1.033, 5.903, 7.764], [8.224, 6.535, 3.999], [7.124, 6.466, 8.587], [5.267, 4.145, 9.109], [1.114, 8.883, 7.096], [3.139, 3.066, 0.211], [3.531, 6.368, 4.027], [7.484, 3.846, 4.426], [10.098, 9.687, 0.45], [9.659, 3.086, 3.875], [3.857, 4.807, 6.306], [7.787, 9.076, 2.244], [3.305, 10.502, 5.666], [5.855, 2.595, 1.851], [10.089, 10.74, 8.657], [3.629, 3.304, 3.606], [6.645, 3.85, 7.314], [9.218, 9.992, 6.07], [10.141, 10.689, 3.313], [9.188, 4.691, 6.78], [1.46, 1.087, 3.839], [6.885, 8.144, 6.37], [0.983, 3.249, 2.029], [5.051, 8.971, 3.893], [2.752, 5.575, 1.575], [5.927, 10.357, 1.397], [9.852, 7.196, 5.709], [2.218, 2.464, 6.206], [7.518, 9.057, 9.844], [0.643, 5.917, 3.455], [2.379, 4.021, 8.586], [1.369, 8.687, 9.529], [10.302, 2.12, 7.475]]}}, "run_times": ["melt and quench on the learned potential PET-MAD-S 1.6 (with VASP's single points, to correct its pressure), 6 runs (100 atoms): 5,466 to 6,110 s each on 4 vCPUs (AMD EPYC, Intel Xeon).", "r²SCAN+rVV10 relaxation in VASP, 6 runs (100 atoms): 366 to 1,448 s each on 16 vCPUs (AMD EPYC, Intel Xeon).", "r²SCAN response to a field in VASP, 4 runs (100 atoms): 1,220 to 3,345 s each on 16 vCPUs (AMD EPYC, Intel Xeon).", "r²SCAN+rVV10 force constants in VASP, 4 runs (100 atoms): 576 to 861 s each on 16 vCPUs (AMD EPYC, Intel Xeon).", "r²SCAN+rVV10 elastic constants in VASP, 6 runs (100 atoms): 961 to 1,988 s each on 16 vCPUs (AMD EPYC, Intel Xeon).", "HSE06 levels in VASP, 4 runs (100 atoms): 222 to 311 s each on 16 vCPUs (AMD EPYC).", "r²SCAN optical spectrum in VASP, 4 runs (100 atoms): 490 to 1,021 s each on 16 vCPUs (AMD EPYC, Intel Xeon)."]}